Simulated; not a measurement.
{"property": "binding of a point defect to a dislocation", "host": "CdTe", "host_structure": "zinc-blende", "dislocation": "30° Shockley partial", "burgers_vector": "1/6⟨112⟩, 2.68 Å long", "line": "⟨110⟩", "glide_plane": "{111}", "core": "Cd core", "form": "glide set, unreconstructed", "defect": "N in place of Te", "series": ["Substitutes for Te, and its vacancy, at the 30° Shockley partial (Cd core) in CdTe, by defect", "N in place of Te at the dislocations of CdTe, by dislocation"], "definition": "The defect's energy in the perfect crystal less that at its best place found at the core, each over the same cell without it, so that a positive value means attraction. The defect is defined by the atoms added and removed, and may take any shape. The main value has the Fermi level at the middle of each method's own gap, and on each side the charge that HSE06 makes stable there, among those found. The cores' own bands keep their filling.", "cell": "A periodic cell of 576 atoms, 18.5 Å long along the line, has two straight dislocations of opposite sign, joined by a ribbon of intrinsic stacking fault. Each lies 22 Å from the nearest other, and the cell was strained to cancel its mean stress, except along the line. The two cores are chemically unlike, and can carry opposite charges, which shifts each one's electrostatic potential. One dislocation takes the defect.", "method": "Plane-wave PAW DFT in our DFT code, at 0 K, with no vibrations or spin–orbit coupling. Every run has a cutoff of 330 eV (the middle of its fade, and below the program's default for many elements), with our DFT code's larger frozen core for Cd and Te, and Gaussian smearing of 0.01 eV. r²SCAN relaxed the structures, at its own lattice. The values in HSE06 and a dielectric-dependent r²SCAN hybrid (13.3% exact exchange, which is 1/ε∞ in r²SCAN) are single points on those. Each supercell's energy follows our DFT code's search for lower electronic states, magnetic ones included. The reference is a perfect supercell of 576 atoms with the same length along the line. Forces are under 0.02 eV/Å, at the k-point (¼, ¼, ¼). Charged cells have Kumagai and Oba's correction, with r²SCAN's static permittivity (a mean of 10.7), and the two cells are aligned by the potential at the atoms farthest from the cores. A charge counts only where our own test finds its carriers bound to the defect, and not spread through the cell or along a core. A carrier that only a hybrid's own relaxation would trap is missed.", "search": "At the core the learned potential PET-MAD made 57 relaxations, from unlike sites and from random leaps. At each charge of the main search another learned potential relaxed 35 starts. DFT relaxed 11 structures: the lowest of those and some sites picked for their strain or bonding, and at other charges its own lowest and some with a bond opened. The perfect crystal was searched likewise, with 7 in DFT.", "known_errors": "This kind of calculation missed its small check against measurements. In Si, r²SCAN binds neutral O 44% and neutral B 90% more strongly than measured, and neutral Au 53% more weakly, though measurements average over sites. A weaker check of sites, mostly against images of nitride alloys, passed with 9 of 10: in eight cases in GaN, AlN and diamond (four from one experiment) r²SCAN puts the solute on the observed side of the core, as its size alone would, and in GaN it picks the dislocation that gathers more Al, but not the one that gathers more Mg. Binding energies in other hosts, and the charge levels, are unchecked. In 15 repeats, a cell with 1.8 times the atoms changed r²SCAN's binding by 0.025 eV (3%) on average, and by up to 0.08 eV (20%) for a charged dopant in GaAs. In 5, a longer line changed it by 0.016 eV (1%) on average. In 29 random cases, two searches from different seeds, one twice as wide and neither with exchanges of atoms, gave main values within 0.05 eV in 25. For a vacancy and an interstitial in SiC they differed by 0.6 and 0.7 eV (19 and 66%). In 6 cases the energy at some charge differed by over 0.1 eV, so the other charges and the levels are less sure. On 67 bindings in 14 semiconductors, r²SCAN in VASP differed by 0.024 eV (2%) on average, and at most by 0.18 eV (43%), for Cu in InP. That leaves out five in which VASP ended in another spin state, and those in which it gave no value. In 58 tests of r²SCAN, PBEsol and RPBE on small cells, these settings gave forces within 0.5% of those at 600 eV with the default cores.", "doubts": ["A charged defect's binding here includes the electrostatic potential of a charged line, which depends on the distance to the other core, and in a real crystal on its screening."], "charge": {"at_the_core": -1, "in_the_perfect_crystal": -1}, "binding_energy_eV": {"r²SCAN": 0.69, "HSE06": 0.73, "dielectric-dependent r²SCAN hybrid": 0.74}, "agreement": "All find attraction. They span 0.05 eV, or 7% of their mean size.", "by_charge": {"+1": {"r²SCAN at the core": "leaves holes in a band", "r²SCAN in the perfect crystal": "leaves holes in a band"}, "0": {"r²SCAN at the core": "leaves holes in a band", "r²SCAN in the perfect crystal": "3 Cd at 2.19 Å, 1.0 μB, and metastable, as freeing carriers to a band gains 0.36 eV"}, "−1": {"r²SCAN at the core": "4 Cd at 2.12–2.19 Å, 0.0 μB", "r²SCAN in the perfect crystal": "4 Cd at 2.19 Å, 0.0 μB", "binding_eV": {"r²SCAN": 0.69, "HSE06": 0.73}}}, "charge_levels": {"about": "Transitions between the charges that count, in eV above the perfect crystal's valence edge, so with no shallow, hydrogen-like ones. HSE06 has only the charges that r²SCAN makes stable in or near its gap, at the core or in the crystal. The core's are given only within the window in which the clean core stays neutral, as judged by the clean array's bands and by opening or forming a bond to trap two carriers, with like trials of one.", "r²SCAN": {"crystal's_gap": 1.17, "in_the_perfect_crystal": "none found", "window": [0.36, 1.12], "at_the_core": "none found", "binding_eV_with_the_Fermi_level_at_the_window's_ends": [0.69, 0.69]}, "HSE06": {"crystal's_gap": 1.52, "in_the_perfect_crystal": "none found", "window": [0.38, 1.46], "at_the_core": "none found", "binding_eV_with_the_Fermi_level_at_the_window's_ends": [0.73, 0.73]}}, "by_place": {"about": "r²SCAN's binding at each unlike place that it relaxed, with the charge −1 there and in the perfect crystal.", "columns": ["x from the core's middle (Å)", "y", "the clean site's volume (% over the crystal's)", "nearest atoms", "binding (eV)"], "rows": [[0.0, 2.9, -1.3, "4 Cd at 2.12–2.19 Å", 0.69], [-2.4, -1.1, 2.2, "4 Cd at 2.13–2.21 Å", 0.44], [2.4, -1.1, 3.3, "4 Cd at 2.14–2.21 Å", 0.38], [-10.7, 10.2, 0.0, "4 Cd at 2.18–2.19 Å", -0.01, "between the dislocations"]]}, "structures_in_r²SCAN": {"about": "Of the main states. Atoms are given in Å from the guest, with z along the line, and at the core y normal to {111}. The crystal's nearest neighbours are 2.84 Å apart. A Löwdin charge depends on its basis, and suits only a comparison of the two places.", "clean_core": {"period_ang": 4.64, "in_9.27_ang_of_line": {"rings_of_3_4_5_or_7_atoms": {}, "atoms_without_their_four_usual_neighbours": {"Cd bonded to 3 Te": 2}}, "shortest_and_longest_bonds_ang": {"Cd–Te": [2.75, 2.91]}, "least_and_greatest_bond_angle_deg": [93, 125]}, "at_the_core": {"ang_from_the_core's_middle": 2.9, "side": "the extra half-plane's (compressed)", "clean_site's_Voronoi_volume_percent_over_the_crystal's": -1.3, "clean_site's_neighbours": {"Cd": 4}, "electron's_potential_energy_at_the_clean_site_over_the_far_atoms'_eV": -0.37, "nearest_atoms": "4 Cd at 2.12–2.19 Å", "ang_off_its_site": 0.07, "host_atoms_that_moved_over_0.3_bonds": 0, "Lowdin_charge_e": -1.54, "moment_added_to_the_cell_muB": 0.0, "charge_correction_eV": 0.05, "atoms": ["N 0.00 0.00 0.00", "Cd -0.01 -2.12 -0.02", "Cd -1.05 0.70 1.79", "Cd -1.09 0.75 -1.74", "Cd 2.07 0.71 -0.16", "Te 3.78 -0.19 1.98", "Te -3.80 -0.19 -1.96", "Te 2.62 3.52 -0.16", "Te -1.30 3.52 2.29", "Te -1.31 3.55 -2.24", "Te -0.03 -0.01 -4.43", "Te -2.17 -3.87 0.63", "Te 2.15 -3.88 -0.65", "Te -0.05 -0.02 4.50", "Te 3.80 -0.18 -2.44", "Te -3.75 -0.15 2.56", "Cd 3.66 -3.00 1.63", "Cd -3.69 -2.99 -1.65"]}, "in_the_perfect_crystal": {"nearest_atoms": "4 Cd at 2.19 Å", "ang_off_its_site": 0.0, "host_atoms_that_moved_over_0.3_bonds": 0, "Lowdin_charge_e": -1.52, "moment_added_to_the_cell_muB": 0.0, "charge_correction_eV": 0.05, "atoms": ["N 0.00 0.00 0.00", "Cd 0.00 -2.19 0.00", "Cd 2.06 0.73 0.00", "Cd -1.03 0.73 1.79", "Cd -1.03 0.73 -1.79", "Te 1.27 -3.66 -2.21", "Te -1.30 3.62 -2.26", "Te -3.85 0.02 -2.26", "Te 3.88 0.02 -2.21", "Te -1.30 3.62 2.26", "Te 1.27 -3.66 2.21", "Te -3.85 0.02 2.26", "Te 3.88 0.02 2.21", "Te 2.61 3.62 0.00", "Te -2.54 -3.67 0.00", "Te -0.04 0.03 -4.48", "Te -0.04 0.03 4.48"]}}, "run_times": ["r²SCAN relaxation of the host alone in the dipole's cell, with a search for lower electronic states, in our DFT code (576 atoms): 81 s on one H200.", "a search of a defect's sites and shapes, with the learned potential PET-MAD, 2 runs (576 atoms): 136 to 234 s each on 16 vCPUs (AMD EPYC, Intel Xeon).", "r²SCAN relaxation of the defect in the dipole's cell, with a search for lower electronic states, in our DFT code, 11 runs (576 atoms): 74 to 490 s each on one H100.", "relaxations with a learned potential, and not DFT, 6 runs (576 atoms): 5 to 9 s each on one shared H100.", "HSE06 single point of the defect in the dipole's cell, with a search for lower electronic states, in our DFT code (576 atoms): 191 s on one H100.", "HSE06 single point of the host alone in the dipole's cell, with a search for lower electronic states, in our DFT code (576 atoms): 143 s on one H200.", "r²SCAN relaxation of carriers that the clean core traps, in the dipole's cell, with a search for lower electronic states, in our DFT code, 2 runs (576 atoms): 77 to 381 s each on one H200.", "r²SCAN relaxation of carriers that the clean core traps, in the dipole's cell, with a search for lower electronic states, in our DFT code, 4 runs (576 atoms): 81 to 231 s each on one H100.", "dielectric-dependent r²SCAN hybrid single point of the defect in the dipole's cell, with a search for lower electronic states, in our DFT code (576 atoms): 257 s on one H100.", "dielectric-dependent r²SCAN hybrid single point of the host alone in the dipole's cell, with a search for lower electronic states, in our DFT code (576 atoms): 204 s on one H200.", "r²SCAN relaxation of the host alone in the perfect supercell, with a search for lower electronic states, in our DFT code (576 atoms): 61 s on one H100.", "r²SCAN relaxation of the defect in the perfect supercell, with a search for lower electronic states, in our DFT code, 7 runs (576 atoms): 76 to 123 s each on one H100.", "HSE06 single point of the defect in the perfect supercell, with a search for lower electronic states, in our DFT code (576 atoms): 188 s on one H100.", "HSE06 single point of the host alone in the perfect supercell, with a search for lower electronic states, in our DFT code (576 atoms): 135 s on one H200.", "dielectric-dependent r²SCAN hybrid single point of the defect in the perfect supercell, with a search for lower electronic states, in our DFT code (576 atoms): 261 s on one H100.", "dielectric-dependent r²SCAN hybrid single point of the host alone in the perfect supercell, with a search for lower electronic states, in our DFT code (576 atoms): 201 s on one H200."]}